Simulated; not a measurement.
{"formula": "Be2GeSiP4", "space_group": "I-4", "property": "shifts of the vibrations at Γ with pressure", "method": {"name": "harmonic modes at Γ, from force constants by perturbation theory in r²SCAN, in cells with 2% less and more volume, with the shape and atoms relaxed", "program": "The DFT code, with our own scripts for the modes and their slopes", "known_error": "In our tests on 14 insulators without moments, half of 62 measured slopes, all under 10 cm⁻¹ per GPa, were met within 0.4, and nine in ten within 1.1."}, "notes": ["A Grüneisen parameter is −d ln ν/d ln V, and a slope is that times the frequency over the bulk modulus, both at zero pressure and 0 K.", "In our tests, two codes' Grüneisen parameters differed by up to 0.15 for lines above 170 cm⁻¹, and mostly by up to 0.4 for those from 90 to 150, and none under 90 was compared. For a line near 90 cm⁻¹ that pressure softens fast, they were −5.9 and −4.4.", "Polar modes are taken at their transverse frequencies."], "structure": {"cell": {"a": 5.152, "c": 10.293}, "sites": [["Be", "2a", 0, 0, 0], ["Be", "2c", 0, 0.5, 0.25], ["Ge", "2b", 0, 0, 0.5], ["Si", "2d", 0, 0.5, 0.75], ["P", "8g", 0.2306, 0.2437, 0.1274]], "relaxed_in": "r²SCAN", "starting_structure": "a calculated one from the Open Quantum Materials Database"}, "values": {"highest_mode_slope_cm-1_per_GPa": 10.3, "highest_mode_gruneisen_parameter": 1.63, "least_gruneisen_parameter_of_modes_from_50_cm-1": -0.5, "modes": [{"frequency_cm-1": 169, "symmetry": "E", "allowed_in": "Raman and infrared", "gruneisen_parameter": -0.5, "slope_cm-1_per_GPa": -0.9, "kinetic_energy_and_motion": "P 44%, Ge 35%, Si 16%"}, {"frequency_cm-1": 203, "symmetry": "B", "allowed_in": "Raman and infrared", "gruneisen_parameter": 0.16, "slope_cm-1_per_GPa": 0.3, "kinetic_energy_and_motion": "Ge 49%, P 38%"}, {"frequency_cm-1": 244, "symmetry": "E", "allowed_in": "Raman and infrared", "gruneisen_parameter": -0.02, "slope_cm-1_per_GPa": 0.0, "kinetic_energy_and_motion": "P 74%"}, {"frequency_cm-1": 256, "symmetry": "B", "allowed_in": "Raman and infrared", "gruneisen_parameter": -0.01, "slope_cm-1_per_GPa": 0.0, "kinetic_energy_and_motion": "P 55%, Si 31%"}, {"frequency_cm-1": 332, "symmetry": "A", "allowed_in": "Raman", "gruneisen_parameter": 1.09, "slope_cm-1_per_GPa": 3.8, "kinetic_energy_and_motion": "P 100%"}, {"frequency_cm-1": 341, "symmetry": "A", "allowed_in": "Raman", "gruneisen_parameter": 1.07, "slope_cm-1_per_GPa": 3.8, "kinetic_energy_and_motion": "P 100%"}, {"frequency_cm-1": 370, "symmetry": "E", "allowed_in": "Raman and infrared", "gruneisen_parameter": 1.03, "slope_cm-1_per_GPa": 4.0, "kinetic_energy_and_motion": "P 63%, Ge 29%"}, {"frequency_cm-1": 391, "symmetry": "A", "allowed_in": "Raman", "gruneisen_parameter": 1.02, "slope_cm-1_per_GPa": 4.2, "kinetic_energy_and_motion": "P 100%"}, {"frequency_cm-1": 396, "symmetry": "B", "allowed_in": "Raman and infrared", "gruneisen_parameter": 1.01, "slope_cm-1_per_GPa": 4.2, "kinetic_energy_and_motion": "P 75%, Ge 21%"}, {"frequency_cm-1": 473, "symmetry": "E", "allowed_in": "Raman and infrared", "gruneisen_parameter": 1.18, "slope_cm-1_per_GPa": 5.8, "kinetic_energy_and_motion": "Si 56%, P 32%; stretches Si–P"}, {"frequency_cm-1": 477, "symmetry": "B", "allowed_in": "Raman and infrared", "gruneisen_parameter": 1.25, "slope_cm-1_per_GPa": 6.2, "kinetic_energy_and_motion": "P 51%, Si 47%; stretches Si–P"}, {"frequency_cm-1": 534, "symmetry": "E", "allowed_in": "Raman and infrared", "gruneisen_parameter": 1.77, "slope_cm-1_per_GPa": 9.9, "kinetic_energy_and_motion": "Be 83%; stretches Be–P"}, {"frequency_cm-1": 579, "symmetry": "E", "allowed_in": "Raman and infrared", "gruneisen_parameter": 1.52, "slope_cm-1_per_GPa": 9.2, "kinetic_energy_and_motion": "Be 77%, P 21%; stretches Be–P"}, {"frequency_cm-1": 588, "symmetry": "B", "allowed_in": "Raman and infrared", "gruneisen_parameter": 1.43, "slope_cm-1_per_GPa": 8.8, "kinetic_energy_and_motion": "Be 83%; stretches Be–P"}, {"frequency_cm-1": 601, "symmetry": "B", "allowed_in": "Raman and infrared", "gruneisen_parameter": 1.63, "slope_cm-1_per_GPa": 10.3, "kinetic_energy_and_motion": "Be 80%, P 19%; stretches Be–P"}], "bulk_modulus_GPa": 95, "percent_change_of_axes_for_1_percent_of_volume": {"a": 0.34, "c": 0.32}}, "ground_state": {"method": "r²SCAN", "program": "dft", "energy_above_hull_meV_per_atom": 0, "magnetic_order": "none"}, "notes_on_the_results": {"notes": ["A separate calculation of its harmonic spectrum, by frozen waves, found no imaginary mode at its own wavevectors.", "The remaining notes are on the crystal's structure and ground state.", "At its size, the gap in r²SCAN is typically 20 to 40% too narrow, by our tests, and can be under half the real one."]}, "run_times": {"this_property": ["r²SCAN relaxation in a fixed cell, 5 runs (8 atoms, 245 k-points): from 5 s (1 step) to 11 s (3 steps) on 16 vCPUs (AMD EPYC), summing to 38 s.", "r²SCAN DFPT Γ-point phonons with their ground state, 3 runs (8 atoms, 128 k-points): 12 to 17 s each on 16 vCPUs (AMD EPYC), summing to 43 s.", "Together these used 22 vCPU-minutes."]}}